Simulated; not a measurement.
{"formula": "Ru2TaSi", "space_group": "I4/mmm", "property": "Bader charges", "method": {"name": "r²SCAN, with Bader's analysis of the density", "program": "our DFT code", "known_error": "In our tests on over 100 crystals, our DFT code's and VASP's mean charges of an element differed by 0.01 e in the median, and by about 0.3 e at most, in perchlorates, where our DFT code's match a calculation with all the electrons."}, "notes": ["A Bader charge is not an oxidation state: in a salt it's usually smaller, and in an alloy it also counts how the atoms share the space.", "Our own script averages the atoms' charges, and gives any maximum of the density on a bond between two like atoms of a non-metal or metalloid to those atoms.", "Electrons between the atoms, as in an electride, count as an atom's unless the density has a maximum there.", "The values leave out spin–orbit coupling."], "structure": {"cell": {"a": 4.126, "c": 6.664}, "sites": [["Ru", "4d", 0, 0.5, 0.25], ["Ta", "2a", 0, 0, 0], ["Si", "2b", 0, 0, 0.5]], "relaxed_in": "r²SCAN", "starting_structure": "a calculated one from the Open Quantum Materials Database"}, "values": {"mean_charges_e": {"Ru": -0.8, "Ta": 1.45, "Si": 0.15}, "mean_basin_volumes_Å3": {"Ru": 16.1, "Ta": 12.1, "Si": 12.6}}, "ground_state": {"method": "r²SCAN", "program": "our DFT code", "energy_above_hull_meV_per_atom": 42, "magnetic_order": "none"}, "run_times": {"this_property": ["Our DFT code, r²SCAN single point with Bader charges (4 atoms, 3,888 k-points): 21 s on 4 vCPUs (AMD EPYC)."]}}